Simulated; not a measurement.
{"material": "amorphous Zr₂Al₂O₇", "defect": "interstitial B", "method": "These results are calculated by density functional theory, in the hybrid HSE06 unless a key names another functional. The film is modelled by 6 periodic cells, with no surface, which were chosen from 8 for a low energy and a wide gap. First the learned potential PET-MAD-S 1.6 quenched them from the melt at about 60 K/ps, with springs to keep hot anions from pairing. r²SCAN then aged each by keeping whichever of over 100 local disturbances lowered it, and r²SCAN+rVV10 relaxed it to zero stress. Plain r²SCAN then relaxed its atoms once more. Each site is a random hollow of a cell. The film only relaxes about the defect, and isn't melted or annealed with it, so an impurity that was there during growth may be bonded otherwise. The search can move the defect by a bond or more, and to another place at each charge. Our plane-wave PAW DFT code relaxed each charge at fixed volume and spin, first in r²SCAN (500 eV) from distorted starts and from the neighbouring charges' structures, and then in HSE06 (450 eV) from the best of those, at Γ. Spin–orbit coupling and zero-point motion are left out. Charged cells have Kumagai and Oba's correction, and vertical levels that of Gake et al., both in our own code, with the film's dielectric constants from perturbation theory in r²SCAN, at Γ in one to three of its cells. A carrier that is trapped away from the defect gets a point charge of its own, even in a neutral cell. Where such a neutral has one pair and no spin, the defect's point charge is shifted by the dipole of the ions' moves. With a distant carrier the correction is rough, and can be off by more than the error stated below.", "known_error": "In our tests, mostly on vacancies, H and main-group guests in oxides and nitrides, a site's thermodynamic level in HSE06 moved by 0.05 eV in VASP at the same structures (root mean square), by 0.2 in a cell four times as large, and by 0.2 with 60% more starts, which moved a mean of six sites by 0.1. Most hardly moved, and a few by 1 eV or more. Those starts moved HSE06's vertical levels by 0.4 eV, and formation energies in both HSE06 and r²SCAN by 0.2, apart from two sites in Si₃N₄. Where we compared them, HSE06's gaps of such cells lay from about 1.5 eV under measured ones (SiO₂ and AlN) to about 1 over (Nb₂O₅), so whether a level near an edge is in a real film's gap isn't settled.", "check_against_measurements": "In HSE06, eleven vertical levels in amorphous oxides were 0.9 eV from measured absorption, photoemission and detrapping energies (root mean square), which misses our bar of 0.6, though an absorption also has the attraction that these leave out. The error in a change was 1.2 eV, against 2.1 for predicting none. HSE06's thermodynamic levels in two silicate glasses failed against redox potentials in melts: under 80% of pairs were in order, and changes were worse than predicting none. A melt compensates each charge and these cells don't, and the errors follow the defect's charge, by about 1 eV for each unit.", "definitions": "A level is the Fermi level at which two relaxed charges are equal in energy, whatever barrier lies between them. A vertical level keeps the atoms of its first charge, and has no attraction between electron and hole. Each method's edges are its own highest filled and lowest empty levels of the same cell with nothing added. They can be tail states, and they and the film's own traps can lie on the miscoordinated atoms that a fast quench leaves. U is the level at which a charge gains an electron less that at which it loses one. It is given only at sites where every carrier is on or beside the defect, and the spin on the B changes in both steps with no bond between anions made or broken, so its mean needn't be the difference of the mean levels. A carrier counts as spread if under about half of it lies in a sphere of 15 atoms' volume. So small a cell can't hold a shallow, hydrogen-like state. A state with no unpaired electron is spin-restricted. Each method has its own state of each charge, which is the lowest that it found before any correction, except that one with a spread carrier has to be 0.7 eV lower to count, and one with a carrier trapped elsewhere 0.5 eV. Charges that weren't tried can be lower, as the film itself can trap further carriers. A bond is any contact within 0.45 Å of the covalent radii's sum that no third atom bridges at over 80°. But two cations, or two anions, that have two N or O neighbours in common count as bonded only if they share a filled orbital near the gap. Formation energies have the Fermi level at the method's own valence edge, and exchange atoms with α-rhombohedral B. They leave out what the glass itself gained, where undoing the defect shows a gain. If the B held all the change, its formal valence would be the charge. An atom's spin or share is that in its Voronoi cell. Where a state lists contacts between the film's cations, two that have an N or O neighbour in common appear only if they share a filled orbital near the gap. A real bond can be missing from that list.", "charges_tried": ["+3", "+2", "+1"], "site": "3 of 6", "place_angstrom": [2.18, 7.85, 4.65], "the_host_cells_atoms_by_number_of_bonds_in_r2scan": {"Al": {"4": 6, "5": 11, "6": 3}, "O": {"2": 1, "3": 41, "4": 27, "5": 1}, "Zr": {"6": 5, "7": 9, "8": 6}}, "structure_before_relaxing_made_from_the_r2scan_host": {"lattice_angstrom": [[10.714, -0.112, -0.117], [-0.111, 10.955, 0.181], [-0.117, 0.184, 10.579]], "positions_angstrom": {"Al1": [8.22, 5.97, 4.53], "Al2": [-0.12, 9.54, 8.45], "Al3": [1.67, 11.92, 8.99], "Al4": [3.03, 5.37, 9.95], "Al5": [2.36, 6.04, 5.57], "Al6": [3.88, 1.42, 3.73], "Al7": [2.24, 8.37, 7.06], "Al8": [3.09, 9.42, 4.25], "Al9": [5.32, 5.04, 1.35], "Al10": [0.44, 10.5, 5.94], "Al11": [8.19, 6.18, 1.5], "Al12": [6.21, 10.92, 4.42], "Al13": [10.07, 7.25, 6.2], "Al14": [9.05, 4.87, 7.51], "Al15": [2.43, 8.72, 9.98], "Al16": [0.48, 9.7, 2.77], "Al17": [6.4, 0.67, 9.99], "Al18": [9.58, 0.92, 4.0], "Al19": [8.04, 8.99, 10.18], "Al20": [10.27, 1.46, 7.39], "O21": [3.46, 7.43, 6.14], "O22": [1.35, 4.75, 6.34], "O23": [5.18, 2.95, 7.46], "O24": [4.55, 4.38, 10.53], "O25": [7.58, 3.0, 1.59], "O26": [10.49, 10.19, 4.18], "O27": [0.03, 1.33, 9.42], "O28": [7.52, 8.66, 8.51], "O29": [3.18, 10.85, 3.2], "O30": [9.52, 5.05, 0.88], "O31": [9.71, 9.64, 9.77], "O32": [1.08, 7.31, 6.11], "O33": [3.54, 7.08, 9.63], "O34": [7.69, 10.77, 10.78], "O35": [8.66, 0.64, 7.5], "O36": [5.28, 4.23, 2.88], "O37": [8.04, 10.95, 4.48], "O38": [4.25, 8.09, 3.63], "O39": [9.62, 4.55, 9.16], "O40": [3.62, 9.01, 1.01], "O41": [9.45, 2.41, 0.06], "O42": [1.24, 5.3, 9.75], "O43": [9.86, 9.13, 6.68], "O44": [9.32, 5.28, 5.77], "O45": [4.66, 10.03, 5.07], "O46": [3.22, 2.28, 2.34], "O47": [9.79, 1.19, 2.27], "O48": [10.56, 1.17, 5.52], "O49": [6.85, 3.41, 5.56], "O50": [5.54, 9.14, 7.09], "O51": [0.85, 3.25, 1.36], "O52": [8.86, 7.26, 0.18], "O53": [2.43, 5.87, 3.78], "O54": [8.99, 2.66, 4.07], "O55": [9.31, 3.02, 7.04], "O56": [4.94, 0.8, 0.14], "O57": [1.74, 8.62, 3.27], "O58": [7.41, 7.53, 2.46], "O59": [2.77, 5.2, 1.28], "O60": [2.07, 10.51, 10.01], "O61": [8.18, 5.06, 3.06], "O62": [6.55, 6.13, 5.12], "O63": [6.73, 2.38, 9.48], "O64": [6.9, 5.35, 0.56], "O65": [1.14, 8.31, 8.6], "O66": [1.11, 2.54, 7.71], "O67": [3.78, 1.5, 5.49], "O68": [9.22, 7.45, 4.58], "O69": [6.28, -2.27, 10.36], "O70": [6.42, 0.61, 5.99], "O71": [7.17, 8.8, 5.33], "O72": [0.19, 4.42, 3.54], "O73": [3.35, 1.3, 7.99], "O74": [9.58, 9.36, 1.94], "O75": [1.88, 2.93, 4.71], "O76": [3.47, 9.21, 8.28], "O77": [1.38, 7.54, 0.54], "O78": [9.65, 6.64, 7.86], "O79": [4.77, 6.65, 1.66], "O80": [1.06, -0.05, 1.41], "O81": [2.39, 2.13, 10.19], "O82": [5.61, 6.62, 7.51], "O83": [6.43, 9.87, 2.97], "O84": [0.66, 10.96, 7.73], "O85": [7.36, 4.45, 8.02], "O86": [3.86, 4.81, 5.86], "O87": [3.2, 4.16, 8.53], "O88": [5.94, 11.2, 8.5], "O89": [2.13, 9.81, 5.86], "O90": [5.67, 1.46, 3.52], "Zr91": [3.04, 0.32, 0.98], "Zr92": [10.71, 3.5, 5.26], "Zr93": [9.77, 0.45, 11.0], "Zr94": [5.72, 4.83, 6.61], "Zr95": [4.5, 0.0, 6.83], "Zr96": [7.2, 2.18, 7.24], "Zr97": [2.76, 7.1, 2.16], "Zr98": [7.54, 9.91, 7.02], "Zr99": [5.23, 8.06, 8.8], "Zr100": [9.63, 3.32, 2.13], "Zr101": [2.14, 3.94, 2.8], "Zr102": [8.36, 9.04, 3.54], "Zr103": [10.45, 6.58, 9.86], "Zr104": [5.53, 8.5, 1.83], "Zr105": [5.37, 7.84, 5.46], "Zr106": [7.83, 4.01, 10.19], "Zr107": [4.36, 2.7, 9.4], "Zr108": [0.49, 3.38, 9.95], "Zr109": [6.79, 3.18, 3.46], "Zr110": [2.87, 3.12, 6.61], "B111": [2.18, 7.85, 4.65]}}, "gap_in_hse06_ev": 5.06, "gap_in_r2scan_ev": 3.94, "levels": [{"charges": "+3/+2", "above_valence_edge_in_hse06_ev": null, "below_conduction_edge_in_hse06_ev": null, "notes_on_hse06": ["Here there is no value, as our model of point charges can't reliably place the carriers of charge +2."]}, {"charges": "+2/+1", "above_valence_edge_in_hse06_ev": null, "below_conduction_edge_in_hse06_ev": null, "notes_on_hse06": ["Here there is no value, as our model of point charges can't reliably place the carriers of charge +2 and +1."]}, {"charges": "+3/+1", "above_valence_edge_in_hse06_ev": null, "below_conduction_edge_in_hse06_ev": null, "notes_on_hse06": ["Here there is no value, as our model of point charges can't reliably place the carriers of charge +1."]}], "states_in_hse06": [{"charge": "+3", "unpaired_electrons": 0, "lowest_of_the_charges_tried_at_fermi_levels": "unknown, as one charge has no reliable energy", "formation_energy_in_r2scan_ev": -6.67, "correction_included_in_hse06_ev": 1.02, "bonds_of_the_added_B": "O at 1.35, O at 1.36, O at 1.44 Å", "unpaired_electrons_tried_in_either_method": [0], "starts": {"HSE06": 1, "r²SCAN": 16}, "largest_force_ev_per_angstrom": 0.027, "relaxed_positions_of_atoms_that_moved_over_0.15_angstrom": {"Al1": [7.98, 5.94, 4.68], "Al2": [0.04, 9.52, 8.44], "Al4": [2.91, 5.63, 9.79], "Al5": [2.37, 5.88, 5.4], "Al6": [4.01, 1.33, 3.66], "Al7": [2.46, 8.57, 7.04], "Al9": [5.2, 4.94, 1.31], "Al12": [6.29, 10.83, 4.62], "Al13": [9.86, 7.2, 6.24], "Al15": [2.37, 8.66, 10.13], "Al16": [0.28, 9.54, 2.63], "Al17": [6.37, 0.46, 9.83], "O21": [3.16, 7.35, 6.02], "O24": [5.33, 3.83, 10.65], "O32": [0.66, 7.25, 5.31], "O33": [3.59, 7.33, 9.61], "O34": [7.77, 10.81, 10.59], "O35": [8.7, 0.78, 7.52], "O37": [8.13, 10.79, 4.71], "O39": [9.49, 4.58, 9.29], "O40": [3.55, 8.92, 1.12], "O45": [4.57, 10.07, 5.19], "O49": [6.81, 3.63, 5.58], "O50": [6.64, 9.06, 5.86], "O53": [2.45, 5.78, 3.6], "O56": [4.94, 0.64, 0.02], "O57": [1.7, 8.49, 3.44], "O59": [3.23, 5.08, 1.01], "O60": [2.22, 10.43, 9.88], "O61": [8.08, 5.06, 3.18], "O62": [6.28, 6.15, 5.17], "O63": [6.72, 2.13, 9.22], "O65": [1.4, 8.4, 8.44], "O68": [10.3, 7.73, 3.07], "O69": [6.32, -2.15, 10.48], "O70": [6.5, 0.71, 6.14], "O71": [8.61, 7.56, 5.03], "O74": [9.31, 9.64, 1.86], "O76": [3.97, 9.25, 7.65], "O80": [1.07, -0.28, 1.31], "O82": [5.46, 6.87, 7.46], "O83": [6.47, 9.77, 3.18], "O87": [3.58, 4.42, 8.66], "O88": [5.9, 10.52, 8.5], "O90": [5.79, 1.37, 3.63], "Zr94": [5.59, 4.9, 6.79], "Zr95": [4.58, 0.22, 6.77], "Zr96": [7.32, 2.38, 7.16], "Zr97": [2.93, 7.02, 2.06], "Zr98": [7.78, 9.99, 7.15], "Zr99": [5.39, 8.33, 8.85], "Zr103": [10.27, 6.45, 10.03], "Zr105": [5.18, 7.79, 5.52], "Zr106": [7.51, 3.88, 10.34], "B111": [0.62, 7.75, 4.04]}}, {"charge": "+2", "unpaired_electrons": 1, "carriers": "some trapped elsewhere in the film", "lowest_of_the_charges_tried_at_fermi_levels": "unknown, as one charge has no reliable energy", "bonds_of_the_added_B": "O at 1.35, O at 1.36, O at 1.44 Å", "atoms_with_most_spin": [{"atom": "Zr99", "spin": 0.25, "from_the_added_atom_angstrom": 6.7, "bonds": "O at 2.03, O at 2.07, O at 2.08, O at 2.18, O at 2.26, O at 2.30 Å"}, {"atom": "Zr105", "spin": 0.22, "from_the_added_atom_angstrom": 4.9, "bonds": "O at 2.02, O at 2.04, O at 2.15, O at 2.18, O at 2.19, O at 2.31 Å"}, {"atom": "Zr98", "spin": 0.12, "from_the_added_atom_angstrom": 5.4, "bonds": "O at 1.97, O at 2.02, O at 2.04, O at 2.21, O at 2.34, O at 2.45, O at 2.71 Å"}], "unpaired_electrons_tried_in_either_method": [1], "starts": {"HSE06": 2, "r²SCAN": 30}, "largest_force_ev_per_angstrom": 0.019, "relaxed_positions_of_atoms_that_moved_over_0.15_angstrom": {"Al1": [8.04, 5.89, 4.68], "Al4": [2.87, 5.61, 9.78], "Al5": [2.4, 5.92, 5.41], "Al7": [2.43, 8.58, 7.06], "Al12": [6.28, 10.83, 4.54], "Al13": [9.9, 7.2, 6.24], "Al16": [0.25, 9.54, 2.66], "Al17": [6.35, 0.45, 9.87], "O21": [3.19, 7.41, 6.01], "O24": [5.31, 3.86, 10.62], "O30": [9.6, 5.18, 1.06], "O31": [9.79, 9.51, 9.73], "O32": [0.69, 7.24, 5.3], "O33": [3.54, 7.29, 9.58], "O34": [7.79, 10.84, 10.56], "O39": [9.44, 4.61, 9.32], "O45": [4.59, 9.99, 5.25], "O47": [9.98, 1.3, 2.29], "O49": [6.82, 3.56, 5.58], "O50": [6.87, 9.06, 5.41], "O53": [2.48, 5.79, 3.61], "O56": [4.92, 0.64, 0.05], "O57": [1.72, 8.48, 3.45], "O59": [3.21, 5.08, 1.02], "O60": [2.16, 10.43, 9.92], "O62": [6.36, 6.11, 5.2], "O63": [6.71, 2.12, 9.24], "O65": [1.33, 8.37, 8.43], "O68": [10.3, 7.75, 3.07], "O69": [6.31, -2.08, 10.42], "O71": [8.7, 7.48, 4.99], "O74": [9.28, 9.69, 1.92], "O76": [3.78, 9.36, 7.86], "O80": [1.06, -0.28, 1.34], "O82": [5.43, 6.83, 7.46], "O87": [3.48, 4.36, 8.67], "O88": [5.88, 10.59, 8.5], "Zr94": [5.62, 4.89, 6.76], "Zr95": [4.54, 0.19, 6.79], "Zr96": [7.3, 2.33, 7.16], "Zr97": [2.94, 7.03, 2.05], "Zr99": [5.35, 8.37, 8.77], "Zr103": [10.27, 6.5, 10.04], "Zr106": [7.49, 3.86, 10.32], "B111": [0.63, 7.75, 4.04]}}, {"charge": "+1", "unpaired_electrons": 0, "carriers": "some trapped elsewhere in the film", "lowest_of_the_charges_tried_at_fermi_levels": "unknown, as one charge has no reliable energy", "bonds_of_the_added_B": "O at 1.35, O at 1.36, O at 1.44 Å", "trapped_pairs": [{"what": "a pair of electrons", "mainly_on": [{"atom": "Zr99", "share": 0.21, "from_the_added_atom_angstrom": 6.7, "bonds": "O at 2.04, O at 2.08, O at 2.12, O at 2.17, O at 2.29, O at 2.34 Å"}, {"atom": "Zr105", "share": 0.2, "from_the_added_atom_angstrom": 5.0, "bonds": "O at 2.02, O at 2.08, O at 2.14, O at 2.20, O at 2.27, O at 2.32 Å"}, {"atom": "Zr98", "share": 0.16, "from_the_added_atom_angstrom": 5.5, "bonds": "O at 1.97, O at 2.06, O at 2.07, O at 2.20, O at 2.35, O at 2.56, O at 2.81 Å"}]}], "unpaired_electrons_tried_in_either_method": [0, 2], "starts": {"HSE06": 1, "r²SCAN": 43}, "largest_force_ev_per_angstrom": 0.017, "relaxed_positions_of_atoms_that_moved_over_0.15_angstrom": {"Al1": [8.05, 5.89, 4.69], "Al4": [2.87, 5.6, 9.8], "Al5": [2.43, 5.91, 5.42], "Al7": [2.41, 8.56, 7.06], "Al13": [9.9, 7.21, 6.24], "Al16": [0.24, 9.53, 2.65], "Al17": [6.36, 0.46, 9.92], "O21": [3.2, 7.41, 6.01], "O24": [5.31, 3.88, 10.61], "O30": [9.63, 5.21, 1.08], "O31": [9.81, 9.52, 9.75], "O32": [0.69, 7.23, 5.29], "O33": [3.51, 7.27, 9.59], "O34": [7.82, 10.88, 10.57], "O39": [9.44, 4.62, 9.33], "O45": [4.59, 9.97, 5.22], "O47": [10.01, 1.32, 2.29], "O50": [6.92, 9.08, 5.31], "O53": [2.5, 5.79, 3.61], "O57": [1.71, 8.47, 3.44], "O59": [3.2, 5.07, 1.04], "O62": [6.39, 6.13, 5.24], "O63": [6.71, 2.13, 9.27], "O65": [1.3, 8.36, 8.43], "O68": [10.3, 7.75, 3.06], "O69": [6.32, -2.01, 10.44], "O71": [8.71, 7.48, 4.99], "O74": [9.29, 9.7, 1.9], "O76": [3.7, 9.35, 7.93], "O80": [1.06, -0.28, 1.35], "O82": [5.41, 6.81, 7.5], "O87": [3.44, 4.32, 8.69], "O88": [5.86, 10.65, 8.56], "Zr94": [5.64, 4.9, 6.76], "Zr96": [7.29, 2.31, 7.17], "Zr97": [2.96, 7.04, 2.05], "Zr99": [5.37, 8.42, 8.74], "Zr103": [10.28, 6.53, 10.05], "Zr105": [5.33, 7.87, 5.65], "Zr106": [7.5, 3.86, 10.32], "B111": [0.62, 7.74, 4.03]}}]}